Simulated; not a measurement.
{"formula": "Nb3VMn2", "space_group": "P4/mmm", "property": "plasma frequency and Fermi velocity", "method": {"name": "r²SCAN", "program": "The DFT code and BoltzTraP2 26.3.1", "known_error": "In our tests on 28 metals, its plasma frequencies missed the measured ones by 13% in the median and were mostly too high, most of all in the magnets Fe and FeSn, at 1.7 and 2.6 times the measured."}, "notes": ["BoltzTraP2 interpolated the bands from 1397 irreducible k-points. The sums over the Fermi surface are at 300 K, without spin–orbit coupling. The plasma frequency is Drude's, unscreened. All electrons are taken to have one mean free path λ, which isn't calculated. Correlations that make electrons heavier are left out."], "values": {"plasma_frequency_eV": 5.34, "rms_fermi_velocity_1e5_m_per_s": 5.42, "resistivity_times_mean_free_path_1e-16_ohm_m2": 9.9, "lowest_plasma_frequency_eV": 4.38, "highest_plasma_frequency_eV": 5.76, "resistivity_times_mean_free_path_along_best_axis_1e-16_ohm_m2": 8.59, "resistivity_times_mean_free_path_along_worst_axis_1e-16_ohm_m2": 14.2}, "structure": {"cell": {"a": 3.072, "c": 9.34}, "sites": [["Nb", "1a", 0, 0, 0], ["Nb", "2g", 0, 0, 0.326], ["V", "1d", 0.5, 0.5, 0.5], ["Mn", "2h", 0.5, 0.5, 0.1619]], "relaxed_in": "r²SCAN", "starting_structure": "a calculated one from the Alexandria database"}, "ground_state": {"method": "r²SCAN", "program": "dft", "energy_above_hull_meV_per_atom": 111, "magnetic_order": "none"}, "notes_on_the_results": {"notes": ["The plasma frequency is 5.76 eV in the ab plane and 4.38 along c, with a root mean square of 5.34. On their own k-mesh, these sums have 0.55 states per eV and atom at the Fermi level.", "The resistivity times λ is 8.59 × 10⁻¹⁶ Ω m² in the ab plane and 14.2 along c, with a harmonic mean of 9.90."]}, "run_times": {"this_property": ["r²SCAN single point with band energies, 5 runs (6 atoms, 486 k-points): from 10 s (bands at 98 k-points) to 20 s (bands at 320 k-points) on 4 vCPUs, summing to 77 s.", "r²SCAN single point with band energies, 2 runs (6 atoms, 486 k-points): 8 s (bands at 528 k-points) and 13 s (bands at 1,397 k-points) on 16 vCPUs (AMD EPYC).", "BoltzTraP2, band interpolation and Boltzmann transport, 4 runs (6 atoms, 7 bands): from 5 s (98 irreducible k-points) to 17 s (1,397 irreducible k-points) on 4 vCPUs (AMD EPYC), summing to 37 s.", "Together these used 13 vCPU-minutes."]}}